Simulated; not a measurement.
{"formula": "Sr4La2Sb3O2", "space_group": "I4/mmm", "property": "relaxed structure and formation energy", "method": {"name": "r²SCAN+rVV10", "program": "dft"}, "notes": ["A learned potential took the relaxation's first steps, and DFT finished it. No distortion of lower symmetry was looked for, except any that an order of spins or orbitals brings, so the crystal may be unstable against one.", "The values with spin–orbit coupling rest on a further run, with no atom moved. All the others leave it out.", "The hull is built from a list of measured and predicted phases of these elements, in the same method. Most of those were relaxed by a learned potential and then loosely by DFT, which in a few left the potential's cell as it was.", "The states at the Fermi level are averaged over about 0.1 eV.", "A label such as Sb1 counts that element's sites, in the structure's order.", "Our list of phases has no other structure of this formula, so none was compared."], "structure": {"cell": {"a": 4.917, "c": 26.419}, "sites": [["Sr", "8g", 0, 0.5, 0.0842], ["La", "4e", 0, 0, 0.3056], ["Sb", "2a", 0, 0, 0], ["Sb", "4e", 0, 0, 0.1785], ["O", "4e", 0, 0, 0.3931]], "relaxed_in": "r²SCAN+rVV10", "before_relaxation": {"source": "a calculated one from the Alexandria database", "space_group": "I4/mmm", "cell": {"a": 4.973, "c": 26.553}, "sites": [["Sr", "8g", 0, 0.5, 0.0843], ["La", "4e", 0, 0, 0.3058], ["Sb", "2a", 0, 0, 0], ["Sb", "4e", 0, 0, 0.1788], ["O", "4e", 0, 0, 0.3925]]}}, "values": {"formation_energy_eV_per_atom": -1.975, "energy_above_hull_meV_per_atom": 61, "cohesive_energy_eV_per_atom": 4.73, "band_gap_eV": 0.0, "states_at_fermi_level_per_eV_per_atom": 0.37, "unenhanced_sommerfeld_coefficient_mJ_per_K2_per_mol_of_atoms": 0.88, "density_g_per_cm3": 5.33, "volume_Å3_per_atom": 29.04, "magnetic_order": "none", "formation_energy_with_spin_orbit_eV_per_atom": -1.976, "band_gap_with_spin_orbit_eV": 0.0, "states_at_fermi_level_with_spin_orbit_per_eV_per_atom": 0.37, "dimensions_of_bonding": 3, "is_polar": false, "nearest_neighbours_Å": {"La–O": 2.31, "Sr–O": 2.53, "Sr–Sb": 3.31, "La–Sb": 3.36}, "neighbours": {"Sr": "2 O at 2.53 Å (153° apart), 4 Sb (2 at 3.31 and 2 at 3.50 Å) and 4 Sr at 3.48 Å", "La": "1 O at 2.31 Å and 5 Sb (1 at 3.36 and 4 at 3.50 Å)", "Sb1": "8 Sr at 3.31 Å [distorted cube]", "Sb2": "5 La (1 at 3.36 and 4 at 3.50 Å) and 4 Sr at 3.50 Å", "O": "1 La at 2.31 Å and 4 Sr at 2.53 Å [OLaSr₄ square pyramid]"}, "shortest_distances_of_other_pairs_Å": {"Sr–La": 3.81}, "lowest_mixture_of_other_formulas": [{"formula": "Sr4Sb2O", "space_group": "I4/mmm", "share_of_atoms": 0.636, "formation_energy_eV_per_atom": -1.845, "structure_is_from": "the Materials Project"}, {"formula": "La9Sb5O5", "space_group": "P4/n", "share_of_atoms": 0.288, "formation_energy_eV_per_atom": -2.494, "structure_is_from": "the Materials Project"}, {"formula": "La2Sb", "space_group": "I4/mmm", "share_of_atoms": 0.045, "formation_energy_eV_per_atom": -1.091, "structure_is_from": "the Materials Project"}, {"formula": "LaO", "space_group": "Fm-3m", "share_of_atoms": 0.03, "formation_energy_eV_per_atom": -3.13, "structure_is_from": "the Materials Project"}], "energy_above_that_mixture_meV_per_atom": 61}, "notes_on_the_results": {"notes": ["The formation energy is relative to fcc Sr (ferromagnetic in r²SCAN+rVV10, unlike the real metal; the moments lower that metal by about 8 meV per Sr atom), double hcp La, rhombohedral Sb and O₂ molecules.", "No moments survive from a start with parallel spins."], "on_the_method": {"known_error": "On compounds with a large volume per atom in our tests, it missed measured formation enthalpies by 0.06 eV per atom and volumes by 1.7% on average. Its competing phases and elements may have used any of our builds. Put on one zero, their energies agreed within 0.13 meV per atom in nine of ten, but about one magnetic run in fifty ended in another state."}}, "run_times": {"relaxation_and_ground_state": ["The learned potential PET-MAD, first guess at the structure, which DFT may not use (11 atoms): 10 s on 4 vCPUs (AMD EPYC).", "r²SCAN+rVV10 single point, 4 runs (11 atoms): from 7 s (100 k-points, light settings) to 15 s (288 k-points) on 4 vCPUs (AMD EPYC), summing to 47 s.", "r²SCAN+rVV10 relaxation (11 atoms, 128 k-points, 5 steps): 9 s on 16 vCPUs (AMD EPYC).", "r²SCAN+rVV10 single point with band energies (11 atoms, 128 k-points, bands at 91 k-points): 12 s on 16 vCPUs (AMD EPYC).", "r²SCAN+rVV10 single point with density of states (11 atoms, 72 k-points, 576-point k-mesh for the density of states): 10 s on 16 vCPUs (AMD EPYC).", "r²SCAN+rVV10+SOC single point with density of states (11 atoms, 72 k-points, 576-point k-mesh for the density of states): 21 s on 16 vCPUs (AMD EPYC).", "Together these used 18 vCPU-minutes."]}}